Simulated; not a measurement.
{"formula": "ScMg2Au3", "space_group": "P4/mmm", "property": "Bader charges", "method": {"name": "r²SCAN, with Bader's analysis of the density", "program": "our DFT code", "known_error": "In our tests on over 100 crystals, our DFT code's and VASP's mean charges of an element differed by 0.01 e in the median, and by about 0.3 e at most, in perchlorates, where our DFT code's match a calculation with all the electrons."}, "notes": ["A Bader charge is not an oxidation state: in a salt it's usually smaller, and in an alloy it also counts how the atoms share the space.", "Our own script averages the atoms' charges, and gives any maximum of the density on a bond between two like atoms of a non-metal or metalloid to those atoms.", "Electrons between the atoms, as in an electride, count as an atom's unless the density has a maximum there.", "The values leave out spin–orbit coupling."], "caution": "The crystal's structure or ground state is in some doubt; see the notes after the results.", "values": {"mean_charges_e": {"Sc": 1.66, "Mg": 1.61, "Au": -1.63}, "mean_basin_volumes_Å3": {"Sc": 10.7, "Mg": 5.8, "Au": 28.8}}, "structure": {"cell": {"a": 3.285, "c": 10.088}, "sites": [["Sc", "1a", 0, 0, 0], ["Mg", "2g", 0, 0, 0.3378], ["Au", "1d", 0.5, 0.5, 0.5], ["Au", "2h", 0.5, 0.5, 0.172]], "relaxed_in": "r²SCAN", "starting_structure": "a calculated one from the Alexandria database"}, "ground_state": {"method": "r²SCAN", "program": "our DFT code", "energy_above_hull_meV_per_atom": 22, "magnetic_order": "none"}, "notes_on_the_results": {"notes": ["The remaining notes are on the crystal's structure and ground state.", "Another structure of this formula, one from Alexandria in space group P-3m1, lies 14 meV per atom below the crystal."]}, "run_times": {"this_property": ["Our DFT code, r²SCAN single point with Bader charges (6 atoms, 864 k-points): 17 s on 4 vCPUs (Intel Xeon)."]}}